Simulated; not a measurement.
{"formula": "Ag2IrF6", "space_group": "P4_2/mnm", "property": "magnetic ground state among collinear orders", "method": {"name": "r²SCAN", "program": "The DFT code, and the DFT code for spin–orbit coupling, in r²SCAN's locally collinear form", "known_error": "On insulators without a U in our tests, it told rightly whether a magnet has a net moment or is an antiferromagnet in 124 of 135, missed measured ordered moments by 0.4 μB on average, and gave an order to 9 of 22 that really have none. Its competing phases and elements may have used one too. Put on one zero, their energies agreed within 0.13 meV per atom in nine of ten, but about one magnetic run in fifty ended in another state."}, "notes": ["The moments are spins alone, and a site's is that within a sphere whose radius is about 0.4 of its atom's shortest bond. That holds only a third to three quarters of a 4d or 5d ion's spin.", "A label such as F1 counts that element's sites, in the structure's order.", "The values with spin–orbit coupling rest on a further run, with no atom moved and the spins started along c. All the others leave it out.", "The magnetic orders were compared without spin–orbit coupling, which is strong on Ir, and can change which is lowest."], "caution": "Some of these results are doubtful; see the notes after them.", "structure": {"cell": {"a": 5.146, "c": 10.644}, "sites": [["Ag", "4e", 0, 0, 0.3366], ["Ir", "2a", 0, 0, 0], ["F", "4f", 0.2659, 0.2659, 0], ["F", "8j", 0.3227, 0.3227, 0.3611]], "relaxed_in": "r²SCAN", "starting_structure": "a calculated one from the Open Quantum Materials Database"}, "values": {"magnetic_order": "antiferromagnetic", "kind_of_order_is_decided_in_this_method": false, "net_moment_μB_per_formula_unit": 0.0, "site_moments_μB": {"Ir": [0.48, -0.48], "F1": [0.06, -0.06]}, "with_spin_orbit": {"sizes_of_spin_moments_μB": {"Ir": 0.08}}, "without_it_on_the_same_k_points": {"sizes_of_spin_moments_μB": {"Ir": 0.49}}, "list_of_orders": [{"order": "the ground state's order (spins opposed in half of the Ir–Ir pairs at 5.15 Å and half at 6.45 Å)", "energy_meV_per_magnetic_atom": -0.5}, {"order": "spins opposed in all of the Ir–Ir pairs at 5.15 Å and half at 6.45 Å", "energy_meV_per_magnetic_atom": -0.2}, {"order": "parallel spins", "energy_meV_per_magnetic_atom": 0}, {"order": "spins opposed in none of the Ir–Ir pairs at 5.15 Å and half at 6.45 Å", "energy_meV_per_magnetic_atom": 0.1}]}, "ground_state": {"method": "r²SCAN", "program": "The DFT code, and the DFT code for spin–orbit coupling, in r²SCAN's locally collinear form", "energy_above_hull_meV_per_atom": 0}, "notes_on_the_results": {"notes": ["By their coarse meshes of k-points, the list's energies can be several meV off.", "The lowest orders that were compared lie within 1 meV per magnetic atom of each other, so in this method the crystal would order only below about 10 K, if at all, unless other pairs of spins couple more strongly.", "The magnetic order is undecided, since the lowest states are too close to rank with confidence. One of them has a net moment of 1.0 μB per formula unit, and the values are for another. Spins are opposed in half of the Ir–Ir pairs at 5.15 Å and in half at 6.45 Å. The spins form (100) layers 2.6 Å apart, two up and two down.", "This is the lowest state found from six collinear starts. The list's distances and energies, per Ir, are from rougher runs with fewer k-points, on the structure relaxed from parallel spins. With the full k-points, and relaxed only where that promised a gain, this state lies 0.5 meV per Ir below parallel spins. Relaxing this order promised next to no gain, so its structure is the one to which the parallel start relaxed. The gap depends on the order: in r²SCAN and on the same k-points, another state, with a net moment of 1.0 μB per formula unit, has a gap that is 0.11 eV narrower. The list leaves out further states, from +0.3 up.", "Without a U, the gap in r²SCAN of a compound with moments on an open d shell can be several times too narrow.", "The two runs' gaps are 0.56 eV with the coupling and 0.33 eV without it, and the gap that is given adds that change to the ground state's own.", "With spin–orbit coupling, Ir's spin density can point many ways within each atom, and r²SCAN has no unique form for that. The run with it takes the locally collinear form, which follows the spin's direction at each point. The gap and Ir's spin can depend strongly on that choice, and on the code. The projected form, which is the DFT code's default and takes only the spin along one axis, tends to give narrower gaps, and the multicollinear form wider ones. None is known to be the most accurate.", "The integral of the spin density's size, whatever its direction, is 1.05 μB per formula unit with the coupling and 1.05 without it."]}}